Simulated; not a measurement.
{"formula": "Y2Ni3B6", "space_group": "Cmmm", "property": "electric field gradients and quadrupole couplings", "method": {"name": "r²SCAN", "program": "our DFT code", "known_error": "In our tests on 74 crystals, none a known magnet or with a U, 83 quadrupole couplings lay typically 10% from the measured ones, but small ones can be far off, and in four salts with nearly degenerate d orbitals Fe's Mössbauer splittings were mostly 1.6 to 3 times too large."}, "notes": ["The gradients are for atoms at rest. Vzz is the tensor's principal value of largest size. A coupling is the size of eQVzz/h, for the isotope's tabulated quadrupole moment Q (Stone, IAEA, INDC(NDS)-0833, 2021). A site's number counts its element's sites in the structure's order.", "The gradients are those of the magnetic state, whose order, uneven filling of the orbitals or slight distortion can give a site a gradient or an asymmetry that the structure's symmetry forbids. Where it makes a site's atoms differ, the largest is given. An NQR line leaves out the hyperfine field of that order, which would split it."], "caution": "Some of these results are doubtful; see the notes after them.", "values": {"sites": {"Y": {"Vzz_1e21_V_per_m2": 3.5, "asymmetry": 0.78}, "Ni1": {"Vzz_1e21_V_per_m2": 0.42, "asymmetry": 0.75, "isotope": "61Ni", "quadrupole_coupling_size_MHz": 1.66, "highest_NQR_line_MHz": 0.907}, "Ni2": {"Vzz_1e21_V_per_m2": 2.01, "asymmetry": 0.98, "isotope": "61Ni", "quadrupole_coupling_size_MHz": 7.86, "highest_NQR_line_MHz": 4.52}, "B1": {"Vzz_1e21_V_per_m2": 0.8, "asymmetry": 0.49, "Vzz_axis": "along c", "isotope": "11B", "quadrupole_coupling_size_MHz": 0.784, "highest_NQR_line_MHz": 0.408}, "B2": {"Vzz_1e21_V_per_m2": -0.82, "asymmetry": 0.23, "Vzz_axis": "at 16° to its shortest bond (to B)", "isotope": "11B", "quadrupole_coupling_size_MHz": 0.807, "highest_NQR_line_MHz": 0.407}}}, "structure": {"cell": {"a": 7.707, "b": 8.642, "c": 3.46}, "sites": [["Y", "4i", 0, 0.2245, 0], ["Ni", "2c", 0.5, 0, 0.5], ["Ni", "4g", 0.2738, 0, 0], ["B", "4h", 0.1134, 0, 0.5], ["B", "8q", 0.2345, 0.351, 0.5]], "relaxed_in": "r²SCAN", "starting_structure": "a calculated one, made by putting other elements into a structure from the Materials Project or the Crystallography Open Database and relaxing it with the learned potential PET-OMat"}, "ground_state": {"method": "r²SCAN", "program": "our DFT code", "energy_above_hull_meV_per_atom": 8, "magnetic_order": "ferromagnetic"}, "notes_on_the_results": {"notes": ["By Löwdin's projections, B1's p orbital along the axis of Vzz holds 0.90 electrons, and the two across it 0.89 each on average; B2's p orbital along the axis of Vzz holds 0.89 electrons, and the two across it 0.90 each on average. These counts move charge from anions to cations, so they compare only between sites with like neighbours, and to about 0.03 electron. In our tests an imbalance of under 0.2 electron followed the gradient poorly.", "The gradient at Ni1 and Ni2 is less sure than the known error says. In our repeats of gradients over 0.3 × 10²¹ V/m² that passed our other checks, our DFT code's and VASP's sizes differed by over a quarter at 17 of 48 sites of Ni and 12 of 44 of Ir, against 4% of all others.", "At Y, Ni1 and Ni2, a coarser mesh of k-points may change the gradient by up to a quarter, or by 0.04 × 10²¹ V/m² where it is small.", "Where the asymmetry is near 1, Vzz's sign and axis say little.", "The remaining notes are on the crystal's structure and ground state.", "DFT often gives a metal weak moments that the real one lacks, so this one's may not be real."]}, "run_times": {"this_property": ["Our DFT code, r²SCAN single point with electric field gradients, 2 runs (11 atoms, spin-polarised): 33 s (784 k-points) and 58 s (1,620 k-points) on 16 vCPUs (AMD EPYC).", "Our DFT code, r²SCAN single point (11 atoms, 768 k-points, spin-polarised): 35 s on 16 vCPUs (AMD EPYC).", "Together these used 34 vCPU-minutes."]}}